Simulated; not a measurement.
{"formula": "KNdP4O12", "space_group": "P2_1", "property": "dielectric response", "method": {"name": "r²SCAN perturbation theory, at 0 K", "program": "our DFT code", "known_error": "In our tests against measurements, in r²SCAN, electronic permittivities of main-group and closed-shell compounds were typically 4% too high (65 crystals), and static ones under 20 were 4% off (85, mostly measured at room temperature); in oxides with 4f in the core, three electronic ones were within 7% and four static ones under 30 were 1 to 22% off."}, "notes": ["The indices and the reflectance, at normal incidence, hold well below the gap and above the vibrations, and the polarisability is by Clausius and Mossotti's relation. A single permittivity is a mean over directions, and the single index and the reflectance follow from the mean electronic permittivity. The principal indices are listed lowest first, and the birefringence is their spread.", "Tensors have x along a and y in the plane of a and b, and a Born tensor is that of the atom at its site's listed position, with a row for each direction of the field. An element's sites are numbered in the structure's order.", "The listed frequencies are harmonic, at Γ and transverse, with each degenerate set given once. Stability away from Γ wasn't calculated.", "The static permittivity is for a cell that keeps its shape, so it leaves out any part from a piezoelectric strain.", "The remaining notes are on the crystal's structure and ground state.", "Nd is calculated as trivalent, with its 4f electrons held in the core, so their moment and levels are left out. Its PAW file is pslibrary's, regenerated with an added f projector that was set by agreement with VASP.", "The gap in r²SCAN is usually too narrow, but the 4f levels that are left out, above all Pr's and Tb's, can really lie inside a wide gap, and make the real one narrower still."], "values": {"static_permittivity": 6.46, "electronic_permittivity": 2.56, "ionic_permittivity": 3.89, "refractive_index": 1.6, "principal_refractive_indices": [1.592, 1.601, 1.61], "birefringence": 0.017, "reflectance_below_the_gap": 0.053, "electronic_polarisability_Å3_per_formula_unit": 20.3, "static_permittivity_tensor": [[6.45, 0, -0.14], [0, 6.83, 0], [-0.14, 0, 6.09]], "electronic_permittivity_tensor": [[2.57, 0, -0.01], [0, 2.54, 0], [-0.01, 0, 2.58]], "born_charges_e": [{"site": "K", "mean": 1.21, "tensor": [[1.26, -0.02, 0.02], [-0.1, 1.1, 0.03], [-0.03, 0, 1.28]]}, {"site": "Nd", "mean": 4.21, "tensor": [[4.1, 0.1, -0.32], [-0.4, 4.37, 0.03], [0.03, 0.2, 4.16]]}, {"site": "P1", "mean": 3.62, "tensor": [[3.84, 0.4, -0.11], [-0.05, 3.32, 0.33], [-0.24, 0.16, 3.7]]}, {"site": "P2", "mean": 3.59, "tensor": [[3.93, 0.01, 0.34], [0.37, 3.15, 0.25], [0.36, -0.17, 3.7]]}, {"site": "P3", "mean": 3.73, "tensor": [[3.59, -0.16, 0.39], [0.38, 3.89, 0.09], [-0.28, 0.24, 3.71]]}, {"site": "P4", "mean": 3.61, "tensor": [[3.73, 0.35, -0.41], [-0.33, 3.36, -0.28], [-0.24, 0.03, 3.75]]}, {"site": "O1", "mean": -1.58, "tensor": [[-1.71, -0.53, -0.35], [-0.6, -1.87, -0.38], [-0.31, -0.21, -1.17]]}, {"site": "O2", "mean": -1.74, "tensor": [[-1.5, 0.36, -1.01], [0.2, -1.29, 0.59], [-0.81, 0.62, -2.42]]}, {"site": "O3", "mean": -1.72, "tensor": [[-1.92, -0.29, 0.87], [-0.35, -1.16, 0.43], [0.98, 0.4, -2.09]]}, {"site": "O4", "mean": -1.58, "tensor": [[-1.23, -0.16, -0.09], [-0.16, -1.32, -0.58], [-0.13, -0.67, -2.2]]}, {"site": "O5", "mean": -1.54, "tensor": [[-1.38, 0.42, 0.1], [0.57, -1.98, -0.2], [0.09, -0.21, -1.25]]}, {"site": "O6", "mean": -1.77, "tensor": [[-2.59, -1.11, 0], [-0.99, -1.8, 0.05], [0.07, 0.01, -0.91]]}, {"site": "O7", "mean": -1.59, "tensor": [[-1.73, -0.63, 0.19], [-0.64, -1.79, 0.19], [0.11, 0.21, -1.25]]}, {"site": "O8", "mean": -1.74, "tensor": [[-3.06, -0.64, 0.14], [-0.54, -1.16, -0.14], [0.08, -0.11, -1.01]]}, {"site": "O9", "mean": -1.61, "tensor": [[-1.14, 0.17, -0.07], [0.07, -2.44, 0.55], [0, 0.37, -1.25]]}, {"site": "O10", "mean": -1.66, "tensor": [[-1.58, 0.18, -0.77], [0.01, -1.14, 0.12], [-0.71, 0.27, -2.26]]}, {"site": "O11", "mean": -1.63, "tensor": [[-1.38, 0.14, 0.45], [0.28, -1.34, -0.49], [0.53, -0.62, -2.17]]}, {"site": "O12", "mean": -1.81, "tensor": [[-1.22, -0.57, 0.63], [-0.31, -1.9, 1.16], [0.5, 1.18, -2.31]]}], "infrared_active_frequencies_cm-1": [66, 67, 71, 72, 85, 87, 94, 97, 102, 112, 114, 122, 125, 131, 140, 140, 145, 148, 153, 157, 159, 163, 165, 172, 177, 178, 191, 197, 198, 206, 211, 222, 223, 238, 245, 266, 270, 271, 279, 309, 314, 322, 328, 329, 332, 342, 346, 365, 370, 391, 397, 401, 401, 427, 430, 450, 452, 469, 471, 482, 491, 494, 502, 527, 528, 532, 534, 538, 553, 559, 563, 588, 591, 662, 671, 715, 720, 737, 749, 780, 787, 897, 898, 1005, 1008, 1026, 1041, 1072, 1074, 1078, 1083, 1119, 1124, 1128, 1130, 1173, 1180, 1215, 1224, 1233, 1235, 1250, 1251, 1254, 1328], "permittivity_that_each_adds": [0.03, 0.22, 0.03, 0.08, 0.08, 0.02, 0.01, 0.02, 0.0, 0.02, 0.01, 0.01, 0.02, 0.02, 0.1, 0.1, 0.01, 0.21, 0.01, 0.19, 0.05, 0.04, 0.16, 0.37, 0.0, 0.14, 0.27, 0.05, 0.0, 0.11, 0.02, 0.02, 0.0, 0.11, 0.01, 0.0, 0.02, 0.0, 0.0, 0.03, 0.0, 0.0, 0.01, 0.01, 0.0, 0.0, 0.0, 0.0, 0.03, 0.0, 0.01, 0.0, 0.01, 0.0, 0.08, 0.02, 0.0, 0.0, 0.21, 0.05, 0.02, 0.03, 0.02, 0.05, 0.0, 0.01, 0.05, 0.05, 0.0, 0.0, 0.01, 0.0, 0.0, 0.0, 0.0, 0.0, 0.0, 0.02, 0.01, 0.01, 0.01, 0.0, 0.12, 0.07, 0.07, 0.06, 0.0, 0.0, 0.0, 0.04, 0.0, 0.0, 0.0, 0.0, 0.01, 0.0, 0.0, 0.0, 0.01, 0.06, 0.01, 0.0, 0.06, 0.04, 0.0], "other_optical_frequencies_cm-1": [], "highest_polar_longitudinal_frequency_cm-1": 1330}, "measured": ["Measured: refractive index 1.6 (monoclinic)."], "structure": {"cell": {"a": 7.301, "b": 8.473, "c": 8.022, "beta": 91.95}, "sites": [["K", "2a", 0.2305, 0.0117, 0.2798], ["Nd", "2a", 0.2649, 0.6967, 0.7572], ["P", "2a", 0.0659, 0.0732, 0.901], ["P", "2a", 0.121, 0.4435, 0.3973], ["P", "2a", 0.3979, 0.2755, 0.8963], ["P", "2a", 0.501, 0.5486, 0.3803], ["O", "2a", 0.0365, 0.2896, 0.3501], ["O", "2a", 0.0424, 0.5793, 0.2753], ["O", "2a", 0.0648, 0.604, 0.9641], ["O", "2a", 0.1099, 0.501, 0.5716], ["O", "2a", 0.1841, 0.9316, 0.9258], ["O", "2a", 0.1871, 0.228, 0.874], ["O", "2a", 0.331, 0.9488, 0.6127], ["O", "2a", 0.3298, 0.4353, 0.3448], ["O", "2a", 0.4162, 0.4356, 0.823], ["O", "2a", 0.4622, 0.2458, 0.0718], ["O", "2a", 0.4696, 0.6499, 0.5285], ["O", "2a", 0.4914, 0.652, 0.2144]], "relaxed_in": "r²SCAN", "starting_structure": "a measured one from the Crystallography Open Database"}, "ground_state": {"method": "r²SCAN", "program": "our DFT code", "energy_above_hull_meV_per_atom": 0, "magnetic_order_without_4f_moments": "none"}, "notes_on_the_results": {"notes": ["Of the 3.89 that the ions add to the mean permittivity, 0.37 comes from the vibration at 172 cm⁻¹ (kinetic energy 55% O, 29% Nd and 11% P). The lowest vibration that adds 0.1 or more is at 67 cm⁻¹ (51% K, 28% O and 14% P), and adds 0.22. The polar vibrations' mean frequency, weighted by what each adds and taken over inverse squares, is 152 cm⁻¹.", "The lowest optical vibration's kinetic energy is 65% K and 29% O, and the highest one's 56% O and 44% P."]}, "run_times": {"this_property": ["Our DFT code, r²SCAN DFPT Γ-point phonons, permittivity and Born charges with their ground state (36 atoms, 24 k-points): 46 min on 16 vCPUs (Intel Xeon)."]}}